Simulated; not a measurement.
{"formula": "AgC12N2H8Cl", "space_group": "C2", "property": "electronic permittivity and Born charges", "method": {"name": "HSE06 perturbation theory, with the ions held, on the structure from r²SCAN+rVV10", "program": "dft", "known_error": "In our tests of HSE06 on 19 crystals without moments, the electronic permittivity was typically 2% from the measured one, and at worst 35% too low, but no tested crystal was molecular or hydrogen-bonded."}, "notes": ["The indices and the reflectance, at normal incidence, hold well below the gap and above the vibrations, and the polarisability is by Clausius and Mossotti's relation. A single permittivity is a mean over directions, and the single index and the reflectance follow from the mean electronic permittivity. The principal indices are listed lowest first, and the birefringence is their spread.", "Tensors have x along a and y in the plane of a and b, and a Born tensor is that of the atom at its site's listed position, with a row for each direction of the field. An element's sites are numbered in the structure's order.", "The structure's stability wasn't tested in HSE06.", "The remaining notes are on the crystal's structure and ground state.", "r²SCAN+rVV10 puts Cu's and Ag's filled d levels too high, so such a compound's gap is typically 0.6 to 1.1 eV too narrow, and can close."], "values": {"electronic_permittivity": 3.39, "refractive_index": 1.84, "principal_refractive_indices": [1.563, 1.866, 2.064], "birefringence": 0.501, "reflectance_below_the_gap": 0.088, "electronic_polarisability_Å3_per_formula_unit": 26.5, "electronic_permittivity_tensor": [[3.89, 0, -0.73], [0, 3.48, 0], [-0.73, 0, 2.81]], "born_charges_e": [{"site": "Ag", "mean": 1.08, "tensor": [[0.68, 0, -0.4], [0, 1.31, 0], [-0.33, 0, 1.26]]}, {"site": "C1", "mean": -0.08, "tensor": [[-0.14, -0.03, -0.11], [-0.09, 0.09, 0.06], [-0.05, 0, -0.19]]}, {"site": "C2", "mean": 0.19, "tensor": [[0.37, -0.25, -0.12], [0.21, -0.01, -0.1], [-0.12, 0.13, 0.21]]}, {"site": "C3", "mean": -0.12, "tensor": [[-0.23, 0.55, 0.11], [0.13, -0.14, -0.06], [0.15, -0.26, 0]]}, {"site": "C4", "mean": 0.23, "tensor": [[0.09, 0.27, -0.1], [-0.16, 0.58, -0.01], [0, -0.13, 0.03]]}, {"site": "C5", "mean": 0.17, "tensor": [[0.28, -0.12, -0.17], [-0.02, 0.29, 0.04], [-0.2, 0.06, -0.07]]}, {"site": "C6", "mean": -0.23, "tensor": [[-0.15, -0.27, -0.04], [0.07, -0.49, -0.02], [0.01, 0.15, -0.06]]}, {"site": "N", "mean": -0.57, "tensor": [[-0.6, 0.06, 0.21], [0.06, -0.65, 0], [0.06, 0.03, -0.46]]}, {"site": "H1", "mean": 0.16, "tensor": [[0.1, 0.02, 0.1], [0.06, 0.18, 0.02], [0.05, 0.06, 0.18]]}, {"site": "H2", "mean": 0.07, "tensor": [[0.1, -0.1, 0.09], [-0.01, -0.03, 0.06], [0.05, 0.04, 0.13]]}, {"site": "H3", "mean": 0.2, "tensor": [[0.3, 0.08, 0.04], [0.08, 0.14, -0.02], [0, -0.02, 0.15]]}, {"site": "H4", "mean": 0.09, "tensor": [[0.12, 0.07, 0.07], [0, -0.01, -0.06], [0.04, -0.04, 0.16]]}, {"site": "Cl", "mean": -1.27, "tensor": [[-1.16, 0, 0.27], [0, -1.22, 0], [0.36, 0, -1.44]]}]}, "structure": {"cell": {"a": 12.136, "b": 10.078, "c": 4.309, "beta": 108.64}, "sites": [["Ag", "2a", 0, 0.0021, 0], ["C", "4c", 0.0444, 0.4481, 0.9359], ["C", "4c", 0.0478, 0.6923, 0.9346], ["C", "4c", 0.093, 0.5696, 0.8697], ["C", "4c", 0.1775, 0.8098, 0.7527], ["C", "4c", 0.1861, 0.5736, 0.7424], ["C", "4c", 0.2284, 0.6941, 0.6807], ["N", "4c", 0.0918, 0.8095, 0.8802], ["H", "4c", 0.0784, 0.355, 0.8783], ["H", "4c", 0.2078, 0.9071, 0.7074], ["H", "4c", 0.1999, 0.1998, 0.4181], ["H", "4c", 0.2235, 0.4812, 0.6939], ["Cl", "2b", 0, 0.1342, 0.5]], "relaxed_in": "r²SCAN+rVV10", "starting_structure": "a measured one from the Crystallography Open Database"}, "ground_state": {"method": "r²SCAN+rVV10", "program": "dft", "energy_above_hull_meV_per_atom": 221, "magnetic_order": "none"}, "notes_on_the_results": {"notes": ["The remaining notes are on the crystal's structure and ground state.", "Its volume ends 6% smaller than in the measured structure from which it began. The calculation leaves out thermal and zero-point expansion."]}, "run_times": {"this_property": ["HSE06 single point (24 atoms, 24 k-points): 18 s on 16 vCPUs (AMD EPYC).", "HSE06 DFPT permittivity and Born charges with their ground state (24 atoms, 24 k-points, further k-points of its own for the field's response): 84 s on 16 vCPUs (AMD EPYC).", "Together these used 27 vCPU-minutes."]}}